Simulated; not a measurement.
{"formula": "La2Hf2O7", "space_group": "Fd-3m", "property": "point defect", "of": {"defect": "interstitial H"}, "method": {"name": "DD-RSH-CAM supercell at one k-point, with the atoms held where r²SCAN left them after a search in PBEsol, and corrected for its size", "program": "VASP 6.6.1, with our DFT code for the band gap and the permittivities, and pydefect 0.10.1 for the correction", "known_error": "Hydrogen's levels were 0.13 eV from measured ones on average in eight semiconductors, though in wide gaps it came out deep where a shallow state is also seen."}, "notes": ["Charges from +1 to −1 were calculated, in a supercell of 88 atoms whose images lie 10.8 Å apart. There, at one mean-value k-point, away from Γ, VASP relaxed twelve defect structures with PBEsol, and then, with r²SCAN, the best at each charge that the defect held. A relaxation stops, often at its first step in the second functional, once it is predicted to gain under 4 meV more in the first or 8 meV in the second, and that gain is counted. One that runs out of steps may have up to 50 meV left. The size correction (after Kumagai and Oba) uses a static permittivity of 27.", "Only its likeliest places were calculated, so a lower one may have been missed. Only the nearest neighbours are listed, so longer bonds may be left out.", "The remaining notes are on the crystal's structure and ground state.", "The gap in r²SCAN is typically 20 to 30% too narrow, by our tests."], "caution": "Some of these results are doubtful; see the notes after them.", "values": {"host_band_gap_eV": 7.2, "stable_charges": [1, -1], "transition_levels": [{"charges": "+1/-1", "above_valence_band_eV": 4.56, "below_conduction_band_eV": 2.64}]}, "structure": {"origin_choice": 2, "cell": {"a": 10.773}, "sites": [["La", "16c", 0, 0, 0], ["Hf", "16d", 0.5, 0.5, 0.5], ["O", "8a", 0.125, 0.125, 0.125], ["O", "48f", 0.42, 0.125, 0.125]], "relaxed_in": "r²SCAN", "starting_structure": "a calculated one from the Materials Project"}, "ground_state": {"method": "r²SCAN", "program": "our DFT code", "energy_above_hull_meV_per_atom": 0, "magnetic_order": "none"}, "notes_on_the_results": {"notes": ["VASP then ran DD-RSH-CAM on three of the defect's structures and on the perfect cell, with the atoms held. Those are the states that were stable in r²SCAN or might become so, and the hybrid hasn't tested any other charge. The valence-band top is the perfect cell's highest level, moved by r²SCAN's step from its k-point to the true top, and the gap of 7.2 eV is DD-RSH-CAM's by our DFT code. These values leave out spin–orbit coupling, which narrows the ground state's gap by 0.06 eV. DD-RSH-CAM's share of exact exchange falls from 100% at short range to 23% at long range, which is the inverse of the crystal's electronic permittivity, and is half way between at 0.3 Å. Where a band edge is made of d levels whose shell isn't full, DD-RSH-CAM's gap can be far too wide: by 1 to 3 eV in the monoxides from MnO to NiO (Liu et al., 2020, J. Phys.: Condens. Matter 32, 015502). In our tests it is 0.7 eV too wide in TiO₂, whose shell is empty, and in LiCoO₂, whose cobalt has no moment, it is 6.5 eV where HSE06 gives 4.2.", "As the Fermi level rises through the gap, the defect's charge goes from +1 to −1. (+1/−1) lies 4.56 eV above the valence-band top and 2.64 eV below the conduction-band bottom. It takes more than one electron at once (negative U), and there the charge 0 lies 1.84 eV higher.", "Counting from the valence-band top, the study from r²SCAN's energies, in HSE06's gap of 6.0 eV, has (+1/−1) at 3.50 eV. That puts (+1/−1) 2.48 eV below HSE06's conduction-band bottom.", "At a charge of +1, it has 1 O at 0.98 Å. At a charge of −1, it has 4 Hf at 2.21 Å and 6 O at 2.37 Å.", "Much of the conduction-band bottom lies on La, whose 4f levels r²SCAN misplaces, so the defect's levels are less sure than usual.", "The remaining notes are on the crystal's structure and ground state.", "Learned potentials relaxed some other structures of this formula and put them higher, and DFT didn't calculate them, so one may still be lower."]}, "run_times": {"this_property": ["Our DFT code, r²SCAN DFPT permittivity and Born charges with their ground state (22 atoms, 3×3×3 k-mesh, further k-points of its own for the field's response): 11 s on 16 vCPUs (AMD EPYC).", "Our DFT code, RPA@r²SCAN dielectric matrix at one q-point with its ground state (22 atoms, 1 k-point, 1,304 empty bands, 150 eV screening cutoff): 25 s on 16 vCPUs (AMD EPYC).", "Our DFT code, DD-RSH-CAM single point (22 atoms, 16 k-points): 41 s on 16 vCPUs (AMD EPYC).", "Our DFT code, DD-RSH-CAM's screened stand-in single point with band energies (22 atoms, 16 k-points, bands at 1 k-point): 65 s on 16 vCPUs (AMD EPYC).", "Our DFT code, HSE06 single point with band energies (22 atoms, 16 k-points, bands at 1 k-point): 55 s on 16 vCPUs (AMD EPYC).", "Our DFT code, r²SCAN single point with band energies (22 atoms, 4×4×4 k-mesh, bands at 4 k-points): 9 s on 4 vCPUs (AMD EPYC).", "Our DFT code, r²SCAN DFPT Γ-point phonons, permittivity and Born charges with their ground state (22 atoms, 3×3×3 k-mesh, further k-points of its own for the field's response): 45 s on 16 vCPUs (AMD EPYC).", "pydefect, finite-size charge corrections, 14 runs: 2 to 4 s each on 4 vCPUs, summing to 32 s.", "Its runs, timed or not, include those on the perfect crystal, and the semilocal search for the defect's structures."]}}